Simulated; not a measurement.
{"formula": "Sr3B2N4", "space_group": "Immm", "property": "Bader charges", "method": {"name": "r²SCAN, with Bader's analysis of the density", "program": "our DFT code", "known_error": "In our tests on over 100 crystals, our DFT code's and VASP's mean charges of an element differed by 0.01 e in the median, and by about 0.3 e at most, in perchlorates, where our DFT code's match a calculation with all the electrons."}, "notes": ["Sites are numbered by element in the order of the structure's list, and are given only where an element's atoms differ by 0.05 e or more.", "A Bader charge is not an oxidation state: in a salt it's usually smaller, and in an alloy it also counts how the atoms share the space.", "Our own script averages the atoms' charges, and gives any maximum of the density on a bond between two like atoms of a non-metal or metalloid to those atoms.", "The remaining notes are on the crystal's structure and ground state.", "The gap in r²SCAN is typically 20 to 30% too narrow, by our tests."], "caution": "The crystal's structure or ground state is in some doubt; see the notes after the results.", "values": {"mean_charges_e": {"Sr": 1.55, "B": 2.04, "N": -2.18}, "charges_of_unlike_sites_e": {"Sr1": 1.51, "Sr2": 1.57}, "mean_basin_volumes_Å3": {"Sr": 18.2, "B": 3.7, "N": 20.6}}, "structure": {"cell": {"a": 3.79, "b": 6.805, "c": 11.191}, "sites": [["Sr", "2a", 0, 0, 0], ["Sr", "4j", 0.5, 0, 0.2989], ["B", "4h", 0, 0.2206, 0.5], ["N", "8l", 0, 0.2477, 0.3815]], "relaxed_in": "r²SCAN", "starting_structure": "a calculated one from the Open Quantum Materials Database"}, "ground_state": {"method": "r²SCAN", "program": "our DFT code", "energy_above_hull_meV_per_atom": 52, "magnetic_order": "none"}, "notes_on_the_results": {"notes": ["The remaining notes are on the crystal's structure and ground state.", "The crystal lies 52 meV per atom above another structure of this formula, one from OQMD in space group P2_12_12_1."]}, "run_times": {"this_property": ["Our DFT code, r²SCAN single point with Bader charges (9 atoms, 300 k-points): 12 s on 4 vCPUs (AMD EPYC)."]}}